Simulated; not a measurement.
{"material": "amorphous Y₀.₉Ge₀.₁O₁.₅₅ on GaN", "family": "amorphous insulators on GaN and silicon carbide", "design": {"channel": "GaN", "host": "Y", "guest": "Ge", "share": 0.1, "nitrogen": 0}, "what": "one cell of amorphous Y₀.₉Ge₀.₁O₁.₅₅", "formula": "Y36Ge4O62", "method": "Quenched from the melt with the learned potential PET-MAD, which also gave the vibrations, and relaxed with its cell in r²SCAN (our DFT code). The gap with vibrations is from one snapshot, so its difference from the gap at rest is noisy. A gap is at Γ. It passes over one filled level for every 20 anions, and up to as many empty ones that are spread over fewer than ten atoms. The optical permittivity is from r²SCAN in VASP.", "check_against_measurements": {"summary": "Barriers for holes were compared with 18 photoemission values from three groups, mostly of simple oxides on GaN. A change of insulator within one group's values was 0.63 eV off, against 1.03 eV for predicting no change, but among the metal oxides alone it was hardly better than predicting no change. Barriers for electrons failed the same check (1.6 eV off, no better than no change), and oxynitrides, the interface's own dipole and the other properties are unchecked.", "properties": {"barrier for holes": {"bar": "missed, with an error in a change of 0.63 eV, where 0.5 was allowed and predicting no change gives 1.03", "least_change_taken_as_resolved": "0.65 eV"}}, "failed": {"barrier for electrons": "an error in a change of 1.63 eV, against a bar of 0.50 and 1.60 for predicting no change"}}, "known_limit": "Against 12 measured cases on GaN and SiC, ten of this method's conduction edges were within about 0.8 eV, as often high as low. MgO's was about 3 eV too low, and that of an oxide of Al and Ti 1.5 eV too high. So a change in the barrier for electrons between insulators was no better than predicting none.", "caveats": ["By our own rule, a cell is partly crystallised if its cations' strongest Bragg peak is over half a perfect crystal's. Glassy ones have 0.15 to 0.4 of it, and some lie between.", "The hybrid's gaps of these glasses can miss those of real films by about 2 eV either way. Silica's is 9.9 eV against a measured 8.9 (Afanas'ev and Stesmans, 2000), and MgO's barriers on GaN are 2.3 eV for holes and 0.1 for electrons, against a measured 1.2 and 2.8 (Supardan and colleagues, 2019)."], "quench_ps": 13.8, "partly_crystallised": false, "density_g_cm3": 4.891, "optical_permittivity_zz": 3.644, "gap_ev": {"r2scan": 4.013, "hse06": 5.022, "dielectric_dependent_pbe0": 5.98, "dielectric_dependent_pbe0_with_vibrations": 5.787}, "cations": {"Ge": {"anions_around": 4.25, "median_bond_angstrom": 1.785}, "Y": {"anions_around": 6.278, "median_bond_angstrom": 2.285}}, "largest_force_left_ev_angstrom": 0.033, "structure_from_learned_potential": {"lattice_angstrom": [[11.521, 0.0, 0.0], [0.0, 11.521, 0.0], [0.0, 0.0, 11.521]], "sites_fractional": [["Y", 0.0027, 0.1167, 0.5577], ["O", 0.9476, 0.0339, 0.1913], ["Y", 0.016, 0.3596, 0.3764], ["O", 0.9044, 0.2585, 0.251], ["Y", 0.7725, 0.3839, 0.1982], ["O", 0.5285, 0.8861, 0.7715], ["O", 0.3101, 0.5576, 0.7721], ["O", 0.9774, 0.894, 0.9382], ["O", 0.0013, 0.711, 0.5347], ["Y", 0.977, 0.5538, 0.6452], ["Ge", 0.5474, 0.5968, 0.0955], ["Y", 0.4858, 0.3188, 0.0996], ["O", 0.8645, 0.353, 0.0299], ["O", 0.413, 0.1514, 0.1703], ["Y", 0.3458, 0.7759, 0.1305], ["O", 0.4044, 0.1919, 0.4757], ["O", 0.9945, 0.7798, 0.2992], ["Y", 0.5614, 0.0408, 0.1646], ["Y", 0.8686, 0.8275, 0.4725], ["O", 0.397, 0.7088, 0.9316], ["O", 0.1474, 0.508, 0.9897], ["O", 0.1288, 0.1689, 0.9379], ["Y", 0.2093, 0.6843, 0.8843], ["Y", 0.3991, 0.6461, 0.5925], ["Y", 0.4969, 0.3636, 0.4406], ["O", 0.2081, 0.027, 0.4237], ["Y", 0.8158, 0.1103, 0.3278], ["Y", 0.2857, 0.1839, 0.3075], ["O", 0.4737, 0.7394, 0.4495], ["O", 0.1181, 0.5508, 0.2506], ["O", 0.3642, 0.4844, 0.5133], ["O", 0.8789, 0.4931, 0.3294], ["O", 0.18, 0.7613, 0.0517], ["O", 0.8967, 0.8622, 0.6711], ["Y", 0.6145, 0.8064, 0.3459], ["Ge", 0.7665, 0.5327, 0.4254], ["O", 0.4253, 0.933, 0.0541], ["Ge", 0.3875, 0.9329, 0.7474], ["Y", 0.5055, 0.25, 0.7727], ["Y", 0.3066, 0.1032, 0.0135], ["Y", 0.7446, 0.2481, 0.6076], ["O", 0.0613, 0.6896, 0.7675], ["Y", 0.1065, 0.8311, 0.6518], ["O", 0.7483, 0.6837, 0.416], ["O", 0.3014, 0.3073, 0.0368], ["Y", 0.8362, 0.9495, 0.0632], ["Y", 0.3376, 0.8765, 0.4277], ["Y", 0.0276, 0.1883, 0.1118], ["Y", 0.7266, 0.9543, 0.7068], ["O", 0.1857, 0.0733, 0.1665], ["O", 0.2365, 0.8021, 0.2875], ["O", 0.7212, 0.9529, 0.2489], ["O", 0.7062, 0.3155, 0.8038], ["O", 0.8506, 0.5585, 0.7913], ["O", 0.1187, 0.0259, 0.681], ["O", 0.5821, 0.365, 0.6193], ["O", 0.666, 0.1874, 0.4338], ["O", 0.5341, 0.6145, 0.7277], ["O", 0.8858, 0.1123, 0.9798], ["O", 0.5922, 0.6209, 0.9481], ["O", 0.8954, 0.249, 0.486], ["O", 0.3871, 0.3579, 0.2757], ["Y", 0.2475, 0.445, 0.1679], ["Y", 0.569, 0.8361, 0.948], ["O", 0.1416, 0.2992, 0.2451], ["Y", 0.1251, 0.6627, 0.4022], ["O", 0.6649, 0.0069, 0.0114], ["O", 0.7391, 0.8451, 0.8695], ["Y", 0.2181, 0.4046, 0.6023], ["Y", 0.0389, 0.6794, 0.1399], ["O", 0.3901, 0.9678, 0.5951], ["O", 0.6644, 0.2249, 0.1562], ["O", 0.2392, 0.7462, 0.5365], ["O", 0.3566, 0.0706, 0.8045], ["O", 0.7991, 0.4925, 0.5709], ["O", 0.0877, 0.4943, 0.4993], ["O", 0.0828, 0.4276, 0.755], ["O", 0.6167, 0.4678, 0.1251], ["O", 0.2729, 0.8331, 0.7651], ["O", 0.6518, 0.4539, 0.3673], ["Y", 0.9611, 0.472, 0.9246], ["Y", 0.5501, 0.0586, 0.4959], ["O", 0.6921, 0.9153, 0.5144], ["O", 0.1475, 0.2484, 0.5179], ["O", 0.5657, 0.7384, 0.1562], ["O", 0.9171, 0.6361, 0.0098], ["Y", 0.2751, 0.1265, 0.6102], ["O", 0.8674, 0.1103, 0.7008], ["Y", 0.0908, 0.9513, 0.2864], ["Y", 0.7259, 0.2096, 0.9657], ["Y", 0.6806, 0.4911, 0.7357], ["Ge", 0.454, 0.5819, 0.8565], ["O", 0.398, 0.5745, 0.1279], ["O", 0.3167, 0.2861, 0.7181], ["O", 0.5269, 0.2044, 0.952], ["O", 0.4881, 0.9567, 0.3358], ["Y", 0.0065, 0.0567, 0.8443], ["O", 0.613, 0.1145, 0.6721], ["O", 0.9467, 0.9971, 0.427], ["Y", 0.8928, 0.748, 0.8502], ["Y", 0.2461, 0.3808, 0.8748], ["O", 0.4559, 0.4314, 0.8932]]}, "structure_after_r2scan": {"lattice_angstrom": [[11.599, -0.317, 0.381], [-0.317, 11.478, 0.134], [0.381, 0.134, 11.456]], "sites_fractional": [["Y", 0.0124, 0.1099, 0.5494], ["O", 0.9549, 0.0229, 0.1877], ["Y", 0.0114, 0.3705, 0.3624], ["O", 0.902, 0.2586, 0.2399], ["Y", 0.7602, 0.3732, 0.2005], ["O", 0.5274, 0.8909, 0.771], ["O", 0.3111, 0.5469, 0.7935], ["O", 0.9727, 0.9049, 0.9246], ["O", 0.0072, 0.7085, 0.5408], ["Y", 0.9716, 0.5492, 0.647], ["Ge", 0.552, 0.6051, 0.1001], ["Y", 0.4878, 0.3253, 0.0959], ["O", 0.8344, 0.3622, 0.0215], ["O", 0.4113, 0.1533, 0.1741], ["Y", 0.3392, 0.7674, 0.1281], ["O", 0.4134, 0.1902, 0.4736], ["O", 0.0006, 0.7656, 0.3073], ["Y", 0.5584, 0.0465, 0.1652], ["Y", 0.8754, 0.8185, 0.4781], ["O", 0.3907, 0.7074, 0.934], ["O", 0.1263, 0.4924, 0.999], ["O", 0.1324, 0.1849, 0.931], ["Y", 0.2009, 0.673, 0.8931], ["Y", 0.3973, 0.6514, 0.6002], ["Y", 0.4891, 0.3726, 0.4448], ["O", 0.2075, 0.0183, 0.4215], ["Y", 0.8272, 0.0968, 0.3321], ["Y", 0.2826, 0.185, 0.3145], ["O", 0.474, 0.7462, 0.4529], ["O", 0.1208, 0.5378, 0.2629], ["O", 0.3617, 0.4899, 0.5196], ["O", 0.8801, 0.5036, 0.3093], ["O", 0.1694, 0.7402, 0.0674], ["O", 0.8951, 0.8576, 0.6676], ["Y", 0.6219, 0.8139, 0.3468], ["Ge", 0.7698, 0.5346, 0.4184], ["O", 0.4217, 0.9346, 0.0572], ["Ge", 0.3889, 0.932, 0.7492], ["Y", 0.5028, 0.248, 0.771], ["Y", 0.3235, 0.1046, 0.0139], ["Y", 0.7503, 0.2567, 0.5991], ["O", 0.0555, 0.6818, 0.7774], ["Y", 0.1077, 0.8288, 0.6597], ["O", 0.7471, 0.6841, 0.4156], ["O", 0.3081, 0.3161, 0.0328], ["Y", 0.8324, 0.9561, 0.0597], ["Y", 0.3411, 0.8802, 0.4287], ["Y", 0.038, 0.1834, 0.1133], ["Y", 0.7316, 0.9593, 0.7018], ["O", 0.1892, 0.0745, 0.1612], ["O", 0.2445, 0.8009, 0.2933], ["O", 0.7227, 0.9608, 0.2381], ["O", 0.7065, 0.311, 0.7921], ["O", 0.8365, 0.5616, 0.7906], ["O", 0.1179, 0.0251, 0.6803], ["O", 0.5803, 0.3651, 0.6155], ["O", 0.6843, 0.1907, 0.4247], ["O", 0.5344, 0.6265, 0.7235], ["O", 0.8889, 0.1254, 0.9842], ["O", 0.5899, 0.638, 0.9492], ["O", 0.9107, 0.242, 0.4806], ["O", 0.3836, 0.3608, 0.2771], ["Y", 0.2503, 0.4423, 0.1683], ["Y", 0.5661, 0.8436, 0.9483], ["O", 0.1408, 0.2912, 0.2486], ["Y", 0.1344, 0.6608, 0.4066], ["O", 0.6651, 0.0144, 0.0072], ["O", 0.7387, 0.8553, 0.8686], ["Y", 0.2086, 0.4, 0.6041], ["Y", 0.018, 0.6494, 0.1579], ["O", 0.3908, 0.9682, 0.5961], ["O", 0.6483, 0.2293, 0.1452], ["O", 0.2406, 0.7431, 0.5447], ["O", 0.3594, 0.07, 0.8046], ["O", 0.8047, 0.4856, 0.56], ["O", 0.0843, 0.487, 0.5019], ["O", 0.0707, 0.4224, 0.7572], ["O", 0.6173, 0.4785, 0.1321], ["O", 0.2702, 0.8299, 0.7719], ["O", 0.6548, 0.4518, 0.3683], ["Y", 0.9461, 0.4787, 0.9223], ["Y", 0.558, 0.0645, 0.495], ["O", 0.7056, 0.9244, 0.5036], ["O", 0.1646, 0.2401, 0.5184], ["O", 0.5682, 0.7468, 0.1592], ["O", 0.9115, 0.6402, 0.0127], ["Y", 0.2809, 0.1269, 0.6167], ["O", 0.8713, 0.1104, 0.6993], ["Y", 0.0966, 0.9412, 0.2792], ["Y", 0.7242, 0.2096, 0.9573], ["Y", 0.6658, 0.4894, 0.7417], ["Ge", 0.455, 0.5848, 0.8589], ["O", 0.4002, 0.5755, 0.1304], ["O", 0.3109, 0.2871, 0.7202], ["O", 0.5154, 0.1987, 0.9522], ["O", 0.4998, 0.9621, 0.3411], ["Y", 0.0055, 0.0716, 0.8396], ["O", 0.6174, 0.1161, 0.6674], ["O", 0.9565, 0.989, 0.4214], ["Y", 0.8825, 0.7496, 0.8526], ["Y", 0.2188, 0.362, 0.8799], ["O", 0.498, 0.4374, 0.8768]]}, "run_times": ["r²SCAN and HSE06 on the channel's crystal in our DFT code (4 atoms): 11 s on 16 vCPUs (Intel Xeon).", "melt, quench and vibrations of the glass with PET-MAD, 6 runs (102 atoms): 1,871 to 2,414 s each on 4 vCPUs (AMD EPYC).", "r²SCAN relaxation of the glass in our DFT code, 6 runs (102 atoms): 98 to 624 s each on 16 vCPUs (AMD EPYC, Intel Xeon).", "levels of the glass in our DFT code, once with HSE06 and twice with dielectric-dependent PBE0, 6 runs (102 atoms): 243 to 531 s each on 16 vCPUs (AMD EPYC, Intel Xeon).", "melt and quench of the insulator on the channel with PET-MAD, 10 runs (279 atoms): 704 to 1,268 s each on 16 vCPUs (AMD EPYC, Intel Xeon).", "r²SCAN relaxation of the stack in our DFT code, 10 runs (369 atoms): 360 to 1,029 s each on 16 vCPUs (Intel Xeon)."]}